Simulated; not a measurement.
{"material": "P6₃/mmc Zr₂InN(0001) on Im-3m Ra(110)", "family": "joints between two conductors", "design": {"substrate": "Ra", "film": "Zr2InN", "fit": 1}, "method": "One abrupt interface between two stoichiometric slabs in vacuum, at 0 K, with the film strained to the substrate. Indices are on the axes of each space group's standard setting. Each crystal was relaxed beforehand in r²SCAN+rVV10 in VASP. The learned potential PET-MAD ranked its faces and endings, and with D3 chose the arrangement, and but for magnetic metals and some other magnets set the film's thinning and inner displacements and each slab's far face, which DFT holds as they are. r²SCAN+rVV10 in our DFT code (PAW, 480 eV, dipole correction) relaxed up to 6 Å on each side of the interface, and the same atoms of each slab alone, for up to three pairs of endings. The values are those of the pair with the highest work of separation less the cost of its two cuts, which is the potential's less what the bare slabs gain in DFT.", "check_against_measurements": {"summary": "The works were compared with published values for 30 pairs. The 6 pairs of solid elements, whose values rest on estimated surface energies, were 0.27 J/m² off (root mean square), but the 24 of a metal on a carbide, nitride or boride, mostly measured as liquid drops and then raised by 28% (the median by which the solid metals' calculated surface energies exceed their liquids' measured surface tensions), were 1.3 J/m² too high on average, and their differences hardly beat predicting none (1.15 against 1.26 J/m²). The work functions of 41 faces, nearly all of elements, were 0.31 eV off, and 0.11 eV too low on average. Works between other compounds, and the distance, are unchecked. About a fifth of the library was added after this comparison: most of its magnets, ordered alloys and semimetals, every crystal of over 24 atoms, and those with Pr, Nd or a noble gas.", "properties": {"work of separation": {"bar": "missed, with an error in a change of 1.18 J/m², against a bar of 0.45 and 1.44 for predicting no change", "least_change_taken_as_resolved": "1.45 J/m²"}, "contact potential": {"bar": "missed, with an error in a change of 0.41 eV, against a bar of 0.30 and 0.82 for predicting no change", "least_change_taken_as_resolved": "0.45 eV"}}}, "warnings": ["Nothing tests how far the two crystals would react in time, or whether this interface could be grown. Other faces, endings or oxygen contents can give very different values."], "substrate": {"formula": "Ra", "space_group": "Im-3m", "lattice_lengths_A": [5.197, 5.197, 5.197], "face": "(110)", "cells_in_the_ending": 1, "outer_planes_before_relaxing": "Ra, Ra at 3.7 Å", "bare_work_function_eV": 2.35}, "film": {"formula": "Zr2InN", "space_group": "P6_3/mmc", "lattice_lengths_A": [3.285, 3.285, 14.876], "face": "(0001)", "cells_in_the_ending": 1, "outer_planes_before_relaxing": "Zr, N at 1.3 Å, Zr at 2.5 Å", "on_the_relaxed_bare_face": "each element's outermost atom lies at a depth of 0.0 Å for Zr, 1.2 Å for N and 4.9 Å for In", "note": "The lattice lengths are the unstrained crystal's, and the bare levels the strained film's.", "bare_work_function_eV": 4.61}, "fit": "8 cells of Zr₂InN(0001) on 4 of Ra(110), with [1-540] along [1-13], in 76.4 Å² and 80 atoms; the film is strained by +3.9% and −1.7% in the plane and −0.9% along its normal", "values": {"work_of_separation_J_per_m2": 1.55, "shortest_distance_across_A": 3.36, "contact_potential_eV": 2.25}, "standard_errors": {}, "definitions": {"work_of_separation_J_per_m2": "The energy to part the interface into two relaxed slabs, with the film still strained.", "shortest_distance_across_A": "The shortest distance between an atom of the substrate and one of the film.", "contact_potential_eV": "The film's work function less the substrate's, on the bare faces that join."}, "search": ["the learned potential PET-MAD, with D3's dispersion, relaxed 32 placings of 2 pairs of endings, and has a work of separation of 1.29 J/m² for this one", "Zr₂InN ends, before relaxing and in one cell of its face, in Zr, N at 1.3 Å, Zr at 2.5 Å"], "other_endings": ["in the same DFT with Zr₂InN ending in In, Zr at 2.5 Å, which ranks 0.18 J/m² behind: contact potential +1.84 eV and work of separation 1.39 J/m², with a bare work function of 4.19 eV for Zr₂InN and In–Ra nearest across (its joined cell's furthest atom, of Ra, moved 0.38 Å)"], "bonding": "shortest distance across 3.36 Å (Zr–Ra, the film's atom first); contacts within 1.17 times their covalent radii and 0.7 Å of both atoms' shortest: Zr–Ra 11.8 per nm² at 3.36–4.27 Å", "structure": {"cell_A": [[1.5, 8.487, 0.0], [-9.001, 0.0, 0.0], [0.0, 0.0, 40.32]], "symbols": "Ra Ra Ra Ra Ra Ra Ra Ra Ra Ra Ra Ra Ra Ra Ra Ra In Zr N Zr In Zr N Zr In Zr N Zr In Zr N Zr In Zr N Zr In Zr N Zr In Zr N Zr In Zr N Zr In Zr N Zr In Zr N Zr In Zr N Zr In Zr N Zr In Zr N Zr In Zr N Zr In Zr N Zr In Zr N Zr", "substrate_atoms": 16, "positions_from_the_learned_potential_A": [[-2.94, 2.12, 6.69], [-4.5, 0.0, 10.59], [-3.01, 2.14, 14.32], [-3.17, 8.42, 17.96], [-4.44, 6.36, 6.69], [-6.0, 4.24, 10.59], [-4.63, 6.38, 14.25], [-5.65, 4.24, 18.07], [-7.44, 2.12, 6.69], [-9.0, 0.0, 10.59], [-7.54, 2.13, 14.39], [1.27, 8.32, 18.35], [0.06, 6.36, 6.69], [-1.5, 4.24, 10.59], [-0.11, 6.39, 14.29], [-1.29, 4.21, 18.07], [-2.21, 4.42, 33.63], [-4.12, 4.08, 31.15], [-3.43, 5.84, 29.94], [-2.18, 4.43, 28.69], [-4.08, 4.07, 26.24], [-2.19, 4.43, 23.79], [-3.45, 5.83, 22.58], [-4.1, 4.07, 21.35], [-8.02, 3.36, 33.63], [-0.93, 3.01, 31.15], [-0.24, 4.78, 29.94], [-8.0, 3.37, 28.69], [-0.89, 3.01, 26.24], [-7.98, 3.36, 23.79], [-0.26, 4.77, 22.59], [-0.89, 2.99, 21.38], [-4.83, 2.3, 33.63], [-6.75, 1.95, 31.15], [-6.06, 3.72, 29.94], [-4.81, 2.31, 28.69], [-6.7, 1.95, 26.24], [-4.82, 2.3, 23.79], [-6.05, 3.71, 22.58], [-6.71, 1.94, 21.32], [-1.65, 1.24, 33.63], [-3.56, 0.89, 31.15], [-2.87, 2.66, 29.94], [-1.62, 1.25, 28.69], [-3.52, 0.89, 26.24], [-1.66, 1.25, 23.82], [-2.88, 2.65, 22.58], [-3.54, 0.9, 21.31], [-7.46, 0.18, 33.63], [1.13, 8.32, 31.15], [-8.68, 1.6, 29.94], [-7.43, 0.19, 28.69], [1.17, 8.32, 26.24], [-7.43, 0.19, 23.8], [-8.69, 1.59, 22.62], [1.13, 8.31, 21.44], [-2.77, 7.61, 33.63], [-4.68, 7.26, 31.15], [-5.49, 0.54, 29.94], [-2.75, 7.61, 28.69], [-4.64, 7.26, 26.24], [-2.77, 7.6, 23.78], [-5.49, 0.53, 22.58], [-4.7, 7.24, 21.33], [0.42, 6.55, 33.63], [-1.49, 6.2, 31.15], [-0.8, 7.96, 29.94], [0.44, 6.55, 28.69], [-1.45, 6.2, 26.24], [0.41, 6.53, 23.81], [-0.83, 7.97, 22.61], [-1.47, 6.22, 21.33], [-5.4, 5.48, 33.63], [-7.31, 5.14, 31.15], [-6.62, 6.9, 29.94], [-5.37, 5.49, 28.69], [-7.27, 5.14, 26.24], [-5.39, 5.49, 23.79], [-6.63, 6.9, 22.62], [-7.32, 5.14, 21.34]], "relaxed_positions_A": [[-2.94, 2.12, 6.69], [-4.5, 0.0, 10.59], [-3.04, 2.14, 14.24], [-3.05, 8.39, 18.04], [-4.44, 6.36, 6.69], [-6.0, 4.24, 10.59], [-4.54, 6.38, 14.21], [-5.81, 4.22, 18.05], [-7.44, 2.12, 6.69], [-9.0, 0.0, 10.59], [-7.54, 2.14, 14.24], [1.45, 8.43, 18.1], [0.06, 6.36, 6.69], [-1.5, 4.24, 10.59], [-0.04, 6.38, 14.23], [-1.37, 4.18, 18.08], [-2.21, 4.42, 33.65], [-4.12, 4.07, 31.17], [-3.43, 5.84, 29.97], [-2.18, 4.42, 28.72], [-4.08, 4.07, 26.26], [-2.18, 4.42, 23.81], [-3.44, 5.83, 22.59], [-4.12, 4.07, 21.38], [-8.02, 3.36, 33.65], [-0.93, 3.01, 31.17], [-0.24, 4.78, 29.97], [-8.0, 3.36, 28.72], [-0.89, 3.01, 26.26], [-7.98, 3.35, 23.8], [-0.26, 4.77, 22.61], [-0.93, 2.99, 21.41], [-4.83, 2.3, 33.65], [-6.74, 1.95, 31.17], [-6.05, 3.72, 29.97], [-4.81, 2.3, 28.72], [-6.7, 1.95, 26.26], [-4.81, 2.29, 23.8], [-6.07, 3.7, 22.6], [-6.74, 1.95, 21.33], [-1.64, 1.24, 33.65], [-3.56, 0.89, 31.17], [-2.87, 2.65, 29.97], [-1.62, 1.24, 28.72], [-3.52, 0.89, 26.26], [-1.63, 1.23, 23.81], [-2.88, 2.65, 22.59], [-3.56, 0.91, 21.37], [-7.46, 0.18, 33.65], [1.13, 8.31, 31.17], [-8.68, 1.59, 29.97], [-7.43, 0.18, 28.72], [1.17, 8.31, 26.26], [-7.42, 0.17, 23.8], [-8.67, 1.59, 22.61], [1.11, 8.3, 21.44], [-2.77, 7.6, 33.65], [-4.68, 7.25, 31.17], [-5.49, 0.53, 29.97], [-2.74, 7.61, 28.72], [-4.64, 7.25, 26.26], [-2.75, 7.6, 23.8], [-5.51, 0.52, 22.59], [-4.7, 7.24, 21.35], [0.42, 6.54, 33.65], [-1.49, 6.19, 31.17], [-0.8, 7.96, 29.97], [0.44, 6.54, 28.72], [-1.45, 6.19, 26.26], [0.44, 6.53, 23.81], [-0.84, 7.95, 22.6], [-1.51, 6.2, 21.37], [-5.39, 5.48, 33.65], [-7.31, 5.13, 31.17], [-6.62, 6.9, 29.97], [-5.37, 5.48, 28.72], [-7.27, 5.13, 26.26], [-5.37, 5.47, 23.8], [-6.61, 6.88, 22.61], [-7.33, 5.13, 21.38]], "largest_force_eV_per_A": 0.071}, "run_times": ["structure search with the learned potential PET-MAD and D3 (80 atoms): 81 s on 16 vCPUs (AMD EPYC).", "r²SCAN+rVV10 relaxation of a slab in our DFT code, 3 runs (16 to 80 atoms): 151 to 1,373 s each on 16 vCPUs (AMD EPYC).", "r²SCAN+rVV10 single point of a slab in our DFT code, 3 runs (16 to 80 atoms): 42 to 1,983 s each on 16 vCPUs (AMD EPYC).", "r²SCAN+rVV10 relaxation of a slab in our DFT code, 2 runs (64 atoms): 26 to 81 s each on 16 vCPUs (AMD EPYC).", "r²SCAN+rVV10 single point of a slab in our DFT code, 2 runs (64 atoms): 25 to 66 s each on 16 vCPUs (AMD EPYC)."]}